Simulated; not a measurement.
{"formula": "Y4AlTeSe2", "space_group": "P2/m", "property": "relaxed structure and formation energy", "method": {"name": "r²SCAN+rVV10", "program": "dft"}, "notes": ["A learned potential took the relaxation's first steps, and DFT finished it. No distortion of lower symmetry was looked for, except any that an order of spins or orbitals brings, so the crystal may be unstable against one.", "The values with spin–orbit coupling rest on a further run, with no atom moved. All the others leave it out.", "The hull is built from a list of measured and predicted phases of these elements, in the same method. Most of those were relaxed by a learned potential and then loosely by DFT, which in a few left the potential's cell as it was.", "In our tests the cohesive energies of 22 transition metals missed by 0.4 eV per atom on average, and a compound carries its elements' errors in proportion.", "The states at the Fermi level are averaged over about 0.1 eV.", "A label such as Y1 counts that element's sites, in the structure's order.", "The formation energy is relative to hcp Y (ferromagnetic in r²SCAN+rVV10, unlike the real metal; the moments lower that metal by about 40 meV per Y atom), fcc Al, trigonal Te and trigonal Se.", "Our list of phases has no other structure of this formula, so none was compared."], "structure": {"cell": {"a": 7.314, "b": 4.063, "c": 7.376, "beta": 108.44}, "sites": [["Y", "2m", 0.259, 0, 0.7707], ["Y", "2n", 0.255, 0.5, 0.244], ["Al", "1a", 0, 0, 0], ["Te", "1f", 0, 0.5, 0.5], ["Se", "1e", 0.5, 0.5, 0], ["Se", "1g", 0.5, 0, 0.5]], "relaxed_in": "r²SCAN+rVV10", "before_relaxation": {"source": "a calculated one from the Alexandria database", "space_group": "P2/m", "cell": {"a": 7.356, "b": 4.08, "c": 7.407, "beta": 108.34}, "sites": [["Y", "2m", 0.2607, 0, 0.7708], ["Y", "2n", 0.2554, 0.5, 0.2445], ["Al", "1a", 0, 0, 0], ["Te", "1f", 0, 0.5, 0.5], ["Se", "1e", 0.5, 0.5, 0], ["Se", "1g", 0.5, 0, 0.5]]}}, "values": {"formation_energy_eV_per_atom": -1.501, "energy_above_hull_meV_per_atom": 78, "cohesive_energy_eV_per_atom": 5.13, "band_gap_eV": 0.0, "states_at_fermi_level_per_eV_per_atom": 0.38, "unenhanced_sommerfeld_coefficient_mJ_per_K2_per_mol_of_atoms": 0.9, "density_g_per_cm3": 5.34, "volume_Å3_per_atom": 25.99, "magnetic_order": "none", "formation_energy_with_spin_orbit_eV_per_atom": -1.498, "band_gap_with_spin_orbit_eV": 0.0, "states_at_fermi_level_with_spin_orbit_per_eV_per_atom": 0.38, "dimensions_of_bonding": 3, "is_polar": false, "nearest_neighbours_Å": {"Y–Se": 2.87, "Y–Al": 2.91, "Y–Te": 3.04}, "neighbours": {"Y1": "3 Se (2 at 2.87 and 1 at 3.05 Å), 1 Al at 2.91 Å and 2 Te at 3.05 Å", "Y2": "3 Se (1 at 2.91 and 2 at 2.96 Å), 2 Al at 2.95 Å and 1 Te at 3.04 Å [YSe₃Te, with angles of 87, 88, 92 and 180°]", "Al": "6 Y (2 at 2.91 and 4 at 2.95 Å) [octahedron, angles 87 to 93°]", "Te": "6 Y (2 at 3.04 and 4 at 3.05 Å)", "Se1": "6 Y (4 at 2.87 and 2 at 2.91 Å)", "Se2": "6 Y (4 at 2.96 and 2 at 3.05 Å)"}, "lowest_mixture_of_other_formulas": [{"formula": "Y2AlSe", "space_group": "Cmcm", "share_of_atoms": 0.5, "formation_energy_eV_per_atom": -1.309, "structure_is_from": "Alexandria"}, {"formula": "Y2TeSe", "space_group": "P6_3/mmc", "share_of_atoms": 0.5, "formation_energy_eV_per_atom": -1.85, "structure_is_by_analogy": true}], "energy_above_that_mixture_meV_per_atom": 78}, "notes_on_the_results": {"notes": ["Through its 2 Te and 3 Se, Y1 shares edges with 8 Y, and corners with 9 Y (Y–Se/Te–Y 88 to 180°). Through its 1 Te and 3 Se, Y2 shares edges with 5 Y, and corners with 10 Y (Y–Se/Te–Y 87 to 180°). That count leaves out Al.", "No lower state came from starting with parallel spins."], "on_the_method": {"known_error": "On compounds with a large volume per atom in our tests, it missed measured formation enthalpies by 0.06 eV per atom and volumes by 1.7% on average. Its competing phases and elements may have used any of our builds. Put on one zero, their energies agreed within 0.13 meV per atom in nine of ten, but about one magnetic run in fifty ended in another state."}}, "run_times": {"relaxation_and_ground_state": ["The learned potential PET-MAD, first guess at the structure, which DFT may not use (8 atoms): 21 s on 4 vCPUs (Intel Xeon).", "r²SCAN+rVV10 single point, 2 runs (8 atoms): 16 s (144 k-points, light settings) and 25 s (48 k-points, spin-polarised) on 4 vCPUs (Intel Xeon).", "r²SCAN+rVV10 single point, 3 runs (8 atoms): from 5 s to 10 s (both of those: 144 k-points, spin-polarised, light settings) on 16 vCPUs (AMD EPYC), summing to 23 s.", "r²SCAN+rVV10 relaxation (8 atoms, 180 k-points, 5 steps): 9 s on 16 vCPUs (AMD EPYC).", "r²SCAN+rVV10 single point with band energies (8 atoms, 240 k-points, bands at 280 k-points): 9 s on 16 vCPUs (AMD EPYC).", "r²SCAN+rVV10 single point with density of states (8 atoms, 96 k-points, 768-point k-mesh for the density of states): 6 s on 16 vCPUs (AMD EPYC).", "r²SCAN+rVV10+SOC single point with density of states (8 atoms, 96 k-points, 768-point k-mesh for the density of states): 50 s on 16 vCPUs (Intel Xeon).", "Together these used 30 vCPU-minutes."]}}